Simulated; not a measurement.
{"step": "MoOBr* → MoBr* + O*", "face": "Mo(111)", "about": "Part of a network of reactions for the thermal atomic layer deposition of Mo on itself. The slab was cut from the crystal at rev-vdW-DF2's lattice (a = 3.149 Å), and is 9.7 Å thick, with its lowest 50% of atoms held. In rev-vdW-DF2 its surface energy is 8% above that of the lowest face that was tried, (110). In rev-vdW-DF2's tests of this slab with Cl, CO and an adatom, a finer k-mesh than the energies' moved an energy of adsorption by up to 0.03 eV (1.5%), a wider cell (where the site was the same) by 0.010 eV (0.6%), and more held layers by 0.06 eV (3.7%), where the percentages are of those energies' mean size.", "method": "Plane-wave PAW DFT in our DFT code. rev-vdW-DF2 made the structures and vibrations, from starts that learned potentials proposed, and r²SCAN+rVV10, optB88-vdW and RPBE are single points on those structures. optB88-vdW is close kin to rev-vdW-DF2, so their agreement shows little, and RPBE has no dispersion, so it binds large fragments too weakly. A star marks what is adsorbed. Each fragment is alone in its cell on a clean face, where a film that grows is crowded and rough. Energies are electronic, with no zero-point energy unless they say so. The slab is Mo84, with its lowest 42 atoms held, in a cell of 1.20 nm² by 25 Å, with a dipole correction. Its k-mesh is 2×2 shifted for structures and 3×3 shifted for energies, which are extrapolated from a Gaussian smearing of 0.2 eV. Each energy had a search for lower electronic states. rev-vdW-DF2's also tested for a magnet, and the other methods have spin only where it found one. Wavenumbers are with the slab held still, so by the reduced mass the stretch of a bond to one of its atoms is too low, by up to about half where that atom is much the lighter. Reactants and products are each at their lowest found, and apart, from runs that aren't among those timed here. Atoms count as bonded within 1.22 times the sum of their covalent radii plus 0.1 Å, and hollows of different stacking aren't told apart.", "search": "The learned potential PET-MAD began 18 scans and 40 guesses with the bonds half made, and refined the lowest, which it also tried at 24 other places. Another learned potential climbed from 32 copies of the lowest tops. DFT tried 4 of the lowest paths, and a lower one may exist. Moves between sites and conformers are taken to be faster than the step. One calculator jumped between all these structures, which is the likely cause of any warning on its trajectory's energy.", "known_errors": ["Against 15 barriers of small molecules on Ru, Rh, Ir and NiAl, derived from measurements (three are those of functionals that match molecular beams, one of them RPBE), the mean absolute error was 0.41 eV (46% of the mean size) in rev-vdW-DF2, 0.50 (55%) in r²SCAN+rVV10, 0.35 (39%) in optB88-vdW and 0.16 (18%) in RPBE. On average rev-vdW-DF2 put the 7 from the gas 0.56 eV (77%) too low, the 5 splittings on the surface 0.29 eV (31%) too low and the 3 recombinations 0.28 eV (22%) too high. In rev-vdW-DF2, 29 differences between them of over 0.2 eV (0.87 on average) were 58% off, and 86% had the right sign. So rev-vdW-DF2 missed our pass mark (0.2 eV and 25%, with differences under 50% off and 85% right in sign). RPBE met it. Trends between faces are barely tested. No measured case had a halogen, a precursor or a large ligand, or was on Mo or a silicide.", "In all 26 whole reactions that were checked against tabulated enthalpies (of metal halides, carbonyls and RuO₄), all four methods put the way from the gaseous precursor to the film too far uphill, by a mean 1.6 to 1.9 eV a molecule (47% to 57% of the mean size). Their spread doesn't show this error, and how it's shared among the steps is unknown.", "A random 162 steps were searched again on PET-MAD alone, about three times as hard and from another seed. In rev-vdW-DF2 its top was over 0.1 eV lower (about 14% of a typical barrier) in 24, and that much higher in 11. Only 10 of the lower ones were converged saddles that lead to the products, and those were at most 0.5 eV lower.", "As a test of the program alone, VASP made r²SCAN+rVV10 single points on the same structures for 1099 steps of smaller fragments without spin. Its barriers differed from our DFT code's by a mean 0.004 eV (0.6% of their mean size), and by at most 0.03."], "outcome": "The top is a saddle that was converged on DFT's forces, with a negative curvature along its mode. DFT relaxations from its two sides gave the structures before and after it. Those could stop at 0.05 eV/Å, so either may be a shelf and no true minimum.", "top_above_the_reactants_eV": {"rev-vdW-DF2": 0.76, "r²SCAN+rVV10": 0.84, "optB88-vdW": 0.75, "RPBE": 0.72, "range": "0.12 eV, 16% of their mean size (0.09 eV without RPBE)"}, "reaction_energy_eV": {"rev-vdW-DF2": 0.1, "r²SCAN+rVV10": 0.12, "optB88-vdW": 0.12, "RPBE": 0.19, "range": "0.09 eV, 68% of their mean size (0.02 eV without RPBE)", "signs": "agree"}, "rates": {"about": "By transition-state theory, at kT/h over the highest in free energy of the top and the two sides, with no tunnelling, diffusion or count of equivalent paths. Where two fragments meet, a constant is per site, and is to be multiplied by both coverages. The adsorbate's atoms vibrate harmonically on a rigid slab, with imaginary modes and those under 50 cm⁻¹ raised to that, which understates the entropy of what is loosely bound.", "°C": [200, 300, 400], "forward": {"rev-vdW-DF2_zero_point_change_to_the_top_eV": -0.02, "rev-vdW-DF2_prefactor_over_the_top_at_300_°C_per_s": "7.7e+12", "log10_rate_constant_per_s": {"rev-vdW-DF2": [5.0, 6.4, 7.4], "r²SCAN+rVV10": [4.2, 5.7, 6.8], "optB88-vdW": [5.2, 6.5, 7.5], "RPBE": [5.5, 6.8, 7.7], "range": [1.3, 1.1, 0.9], "range_without_RPBE": [1.0, 0.8, 0.7]}}, "backward": {"rev-vdW-DF2_zero_point_change_to_the_top_eV": -0.02, "rev-vdW-DF2_prefactor_over_the_top_at_300_°C_per_s": "6.2e+12", "log10_rate_constant_per_s": {"rev-vdW-DF2": [5.9, 7.1, 8.0], "r²SCAN+rVV10": [5.3, 6.6, 7.6], "optB88-vdW": [6.2, 7.4, 8.2], "RPBE": [7.4, 8.4, 9.0], "range": [2.1, 1.8, 1.4], "range_without_RPBE": [0.9, 0.8, 0.6]}}}, "in_rev-vdW-DF2": {"apart": {"MoOBr*": "Mo to 7 Mo; Br to 1 Mo; O to 2 Mo", "MoBr*": "Mo to 7 Mo; Br to 1 Mo", "O*": "O to 4 Mo"}, "along_the_path": {"before": {"eV_against_the_top_on_the_structures_mesh": -0.44, "parting_Mo1–O3_Å": 2.05, "bonded": "Mo to 7 Mo; Br to 1 Mo; O to 2 Mo"}, "top": {"eV_against_the_top_on_the_structures_mesh": 0.0, "parting_Mo1–O3_Å": 2.96, "bonded": "Mo to 7 Mo; Br to 1 Mo; O to 2 Mo"}, "after": {"eV_against_the_top_on_the_structures_mesh": -0.46, "parting_Mo1–O3_Å": 3.65, "bonded": "Mo to 7 Mo; Br to 1 Mo; O to 4 Mo"}}, "at_the_top": {"bonds_to_the_slab_Å": {"Mo1–Mo(s)": [2.45, 2.55, 2.75, 2.77, 2.99, 3.02, 3.08], "Br2–Mo(s)": [2.6], "O3–Mo(s)": [1.99, 2.01]}, "own_bonds_Å": {"Mo1–Br2": 2.63}, "bader_charge_e": -1.38, "bader_charges_e": {"Mo1": 0.18, "Br2": -0.52, "O3": -1.04}, "work_function_eV": {"clean": 4.27, "with_it": 4.54}, "d_band_centre_of_the_bonded_atoms_when_clean_eV": -0.17, "largest_move_of_a_slab_atom_Å": 0.16, "wavenumbers_cm-1": "101i 40 80 115 131 174 227 276 516", "structure_Å": "Mo1 0.00 0.00 0.89; Br2 -1.35 -1.43 2.64; O3 1.88 -2.28 1.05; Mo(s) 0.05 -0.09 -1.56; Mo(s) -2.50 0.41 -0.70; Mo(s) 0.83 -2.53 -0.65; Mo(s) 1.79 1.87 -0.66; Mo(s) -0.79 2.29 0.10; Mo(s) 2.56 -0.65 0.14; Mo(s) -1.72 -2.04 0.13"}}, "run_times": ["a search for a fragment's poses with the learned potential PET-MAD (87 atoms): 513 s on 16 vCPUs (Intel Xeon).", "a search for a step's saddles with the learned potential PET-MAD (87 atoms): 1,306 s on 16 vCPUs (Intel Xeon).", "rev-vdW-DF2 search for a saddle and its ends in our DFT code, with the learned potential PET-MAD choosing the steps, 2 runs (87 atoms): 1,176 to 4,764 s each on 16 vCPUs (AMD EPYC, Intel Xeon).", "rev-vdW-DF2 relaxation of a slab in our DFT code (84 atoms): 71 s on 16 vCPUs (Intel Xeon).", "rev-vdW-DF2 single point on a slab in our DFT code, with a search for lower electronic states, 3 runs (84 to 87 atoms): 55 to 929 s each on 16 vCPUs (AMD EPYC, Intel Xeon).", "r²SCAN+rVV10 single point on a slab in our DFT code, with a search for lower electronic states, 2 runs (84 to 87 atoms): 183 to 433 s each on 16 vCPUs (AMD EPYC, Intel Xeon).", "optB88-vdW single point on a slab in our DFT code, with a search for lower electronic states, 2 runs (84 to 87 atoms): 81 to 83 s each on 16 vCPUs (AMD EPYC, Intel Xeon).", "RPBE single point on a slab in our DFT code, with a search for lower electronic states, 2 runs (84 to 87 atoms): 72 to 168 s each on 16 vCPUs (AMD EPYC, Intel Xeon).", "searches for saddles and their ends with a learned potential, and not DFT (87 atoms): 28 s on one shared H100.", "rev-vdW-DF2 force constants of an adsorbate by finite differences in our DFT code (87 atoms): 595 s on 16 vCPUs (Intel Xeon)."]}